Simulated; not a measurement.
{"formula": "Na2PuCl5", "space_group": "Cmcm", "property": "relaxed structure and formation energy", "method": {"name": "r²SCAN+U (U = 1 eV on Pu)", "program": "dft", "known_error": "On 18 oxides and halides of Np and Pu in our tests, each left out of the fit of its elements' energies, it missed measured formation enthalpies by 0.04 eV per atom on average, but, partly against estimated enthalpies, it put some halides 0.05 to 0.27 too low."}, "notes": ["A learned potential took the relaxation's first steps, and DFT finished it. No distortion of lower symmetry was looked for, except any that an order of spins or orbitals brings, so the crystal may be unstable against one.", "The values with spin–orbit coupling rest on a further run, with no atom moved and the spins started along c. All the others leave it out.", "The hull is built from a list of measured and predicted phases of these elements, in the same method. Most of those were relaxed by a learned potential and then loosely by DFT, which in a few left the potential's cell as it was.", "The energies of the metals with a U, and of O₂, F₂ and Cl₂, each have a shift that is fitted to measured formation enthalpies.", "The density takes Pu's mass number as 244.", "A label such as Cl1 counts that element's sites, in the structure's order.", "The formation energy is relative to bcc Na, Pu's fitted energy and Cl₂'s fitted energy.", "Our list of phases has no other structure of this formula, so none was compared.", "The moments on plutonium are the spins alone, without the orbital moment, which opposes the spin and is usually as large or larger. The real moments on plutonium, and their order, may be quite different, or they may vanish. With five 5f electrons plutonium's real moment is about 1 μB at most, and with six it is zero, so a larger spin here doesn't mean a larger real moment.", "Plutonium has no stable isotope, so this crystal is radioactive.", "The formation energy isn't corrected for spin–orbit coupling.", "In our tests on NpO₂ and PuO₂, the gap in r²SCAN+U was 0.9 to 1.4 eV too narrow (against the measured gaps in McCleskey et al., J. Appl. Phys. 113, 013515, 2013).", "r²SCAN+U can choose the wrong magnetic order, or give one to a crystal that really has none."], "caution": "Some of these results are doubtful; see the notes after them.", "values": {"formation_energy_eV_per_atom": -2.224, "energy_above_hull_meV_per_atom": 50, "band_gap_eV": 1.85, "gap_is_direct": true, "least_direct_gap_eV": 1.85, "density_g_per_cm3": 3.09, "volume_Å3_per_atom": 31.39, "magnetic_order": "ferromagnetic", "kind_of_order_is_decided_in_this_method": false, "net_moment_μB_per_formula_unit": 5.0, "band_gap_with_spin_orbit_eV": 1.79, "dimensions_of_bonding": 3, "is_polar": false, "nearest_neighbours_Å": {"Pu–Cl": 2.66, "Na–Cl": 2.75}, "neighbours": {"Na": "6 Cl at 2.75 to 3.06 Å", "Pu": "6 Cl (2 at 2.66, 2 at 2.77 and 2 at 2.80 Å)", "Cl1": "2 Pu at 2.80 Å and 2 Na at 3.06 Å", "Cl2": "1 Pu at 2.66 Å and 2 Na at 2.75 Å", "Cl3": "1 Pu at 2.77 Å and 3 Na (2 at 2.80 and 1 at 2.92 Å)"}, "lowest_mixture_of_other_formulas": [{"formula": "NaCl", "space_group": "Fm-3m", "share_of_atoms": 0.5, "formation_energy_eV_per_atom": -2.086, "structure_is_from": "the Materials Project"}, {"formula": "PuCl3", "space_group": "P6_3/m", "share_of_atoms": 0.5, "formation_energy_eV_per_atom": -2.461, "structure_is_from": "the Materials Project"}], "energy_above_that_mixture_meV_per_atom": 50}, "structure": {"cell": {"a": 5.404, "b": 13.54, "c": 13.726}, "sites": [["Na", "8f", 0, 0.1465, 0.0548], ["Pu", "4c", 0, 0.8091, 0.25], ["Cl", "4c", 0, 0.255, 0.25], ["Cl", "8f", 0, 0.0459, 0.6195], ["Cl", "8f", 0, 0.3086, 0.5852]], "relaxed_in": "r²SCAN+U (U = 1 eV on Pu)", "before_relaxation": {"source": "a calculated one from the Alexandria database", "space_group": "Cmcm", "cell": {"a": 5.412, "b": 13.773, "c": 13.866}, "sites": [["Na", "8f", 0, 0.1464, 0.0551], ["Pu", "4c", 0, 0.8135, 0.25], ["Cl", "4c", 0, 0.266, 0.25], ["Cl", "8f", 0, 0.0458, 0.6193], ["Cl", "8f", 0, 0.3055, 0.5897]]}}, "notes_on_the_results": {"notes": ["The lowest orders that were compared lie within 1 meV per magnetic atom of each other, so in this method the crystal would order only below about 10 K, if at all, unless other pairs of spins couple more strongly.", "Through its 6 Cl, Na shares edges with 3 Na and 3 Pu, and corners with 3 Na (Na–Cl–Na 123 to 149°) and 1 Pu. Through its 6 Cl, Pu shares edges with 6 Na, and corners with 2 Na and 2 Pu (Pu–Cl–Pu 150°).", "The magnetic order is undecided, since the lowest states are too close to rank with confidence.", "Occupations of the f shells' natural orbitals, out of 1 for each spin, with U = 1 eV on Pu: Pu, majority 1.00, 0.99 × 4, 0.08, 0.06 and minority 0.05, 0.04, 0.03, 0.02 × 2, 0.01, 0.00. These 5f orbitals are found without spin–orbit coupling, which would mix them, so the real states are combinations of them.", "The electrons with a U may settle in several states, and this is the lowest that a search found in this cell.", "The band gap is direct, at the zone-boundary point k = (0.5, 0.5, 0). Both edges of the gap belong to the majority spin. Here k is in the reciprocal axes of the conventional cell."]}, "run_times": {"relaxation_and_ground_state": ["The learned potential PET-OMat, first guess at the structure, which DFT may not use (16 atoms): 8 s on 4 vCPUs (AMD EPYC).", "r²SCAN+U single point, 8 runs (16 atoms, spin-polarised): from 47 s (12 k-points, light settings) to 2.5 min (24 k-points) on 4 vCPUs (Intel Xeon), summing to 10 min.", "r²SCAN+U single point, 7 runs (spin-polarised): from 19 s (32 atoms, 12 k-points, light settings) to 88 s (16 atoms, 80 k-points) on 16 vCPUs (Intel Xeon), summing to 5.3 min.", "r²SCAN+U search for the lowest filling of the orbitals, 2 runs (16 atoms, 12 k-points, spin-polarised, light settings): 45 to 50 s each on 4 vCPUs (Intel Xeon).", "r²SCAN+U relaxation (16 atoms, 24 k-points, spin-polarised, 9 steps): 2.8 min on 16 vCPUs (Intel Xeon).", "r²SCAN+U single point with band energies, 2 runs (16 atoms, 80 k-points, spin-polarised): 68 s (bands at 24 k-points) and 86 s (bands at 45 k-points) on 16 vCPUs (Intel Xeon).", "r²SCAN+U single point with band energies (16 atoms, 12 k-points, bands at 11 k-points, spin-polarised): 2.1 min on 4 vCPUs (Intel Xeon).", "r²SCAN+U+SOC single point with band energies (16 atoms, 12 k-points, bands at 11 k-points): 2.9 min on 16 vCPUs (Intel Xeon).", "Together these used 4.6 vCPU-hours."]}}